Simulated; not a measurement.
{"formula": "CaTiWO6", "space_group": "P-31c", "property": "electronic permittivity and Born charges", "method": {"name": "HSE06 perturbation theory, with the ions held, on the structure from r²SCAN", "program": "dft", "known_error": "In our tests of HSE06 on 19 crystals without moments, the electronic permittivity was typically 2% from the measured one, and at worst 35% too low."}, "notes": ["The indices and the reflectance, at normal incidence, hold well below the gap and above the vibrations, and the polarisability is by Clausius and Mossotti's relation. A single permittivity is a mean over directions, and the single index and the reflectance follow from the mean electronic permittivity. The principal indices are listed lowest first, and the birefringence is their spread.", "Tensors have x along a and y in the plane of a and b, and a Born tensor is that of the atom at its site's listed position, with a row for each direction of the field.", "The values leave out spin–orbit coupling.", "The remaining notes are on the crystal's structure and ground state.", "In a wide-gap oxide of Ti, V, Nb, Ta, Mo or W, the gap in r²SCAN is typically 0 to 15% below the measured edge of absorption, by our tests."], "caution": "Some of these results are doubtful; see the notes after them.", "values": {"electronic_permittivity": 4.19, "refractive_index": 2.05, "principal_refractive_indices": [1.779, 2.168, 2.168], "birefringence": 0.389, "reflectance_below_the_gap": 0.118, "electronic_polarisability_Å3_per_formula_unit": 14.0, "electronic_permittivity_tensor": [[4.7, 0, 0], [0, 4.7, 0], [0, 0, 3.17]], "born_charges_e": [{"site": "Ca", "mean": 2.8, "tensor": [[2.56, -0.14, 0], [0.14, 2.56, 0], [0, 0, 3.26]]}, {"site": "Ti", "mean": 5.11, "tensor": [[6.5, 0, 0], [0, 6.5, 0], [0, 0, 2.31]]}, {"site": "W", "mean": 7.07, "tensor": [[8.49, 0, 0], [0, 8.49, 0], [0, 0, 4.24]]}, {"site": "O", "mean": -2.5, "tensor": [[-3.4, -1.19, 0.09], [-1.13, -2.45, -0.74], [0.07, -0.68, -1.64]]}]}, "structure": {"cell": {"a": 5.125, "c": 9.985}, "sites": [["Ca", "2b", 0, 0, 0], ["Ti", "2c", "1/3", "2/3", 0.25], ["W", "2d", "2/3", "1/3", 0.25], ["O", "12i", 0.0057, 0.3752, 0.6435]], "relaxed_in": "r²SCAN", "starting_structure": "a calculated one from the Alexandria database"}, "ground_state": {"method": "r²SCAN", "program": "dft", "energy_above_hull_meV_per_atom": 52, "magnetic_order": "none"}, "notes_on_the_results": {"notes": ["The structure's stability wasn't tested in HSE06. In r²SCAN a vibration at Γ is imaginary, at 115i cm⁻¹."]}, "run_times": {"this_property": ["HSE06 single point (18 atoms, 12 k-points): 5 s on 16 vCPUs (AMD EPYC).", "HSE06 DFPT permittivity and Born charges with their ground state (18 atoms, 12 k-points, further k-points of its own for the field's response): 73 s on 16 vCPUs (Intel Xeon).", "Together these used 21 vCPU-minutes."]}}